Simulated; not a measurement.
{"material": "A free film of polar orthorhombic (Pca2₁) HfO2 with (111) faces, 5 layers of cations thick, at -3% biaxial strain, bare", "series": ["A free film of polar orthorhombic (Pca2₁) HfO2 with (111) faces, 5 layers of cations thick, bare. What changes is the strain.", "A free film of HfO2 with faces that come from the fluorite cube's {111}, 5 layers of cations thick, at -3% biaxial strain, bare. What changes is the phase and its face.", "A free film of a compound in the phase polar orthorhombic (Pca2₁) with (111) faces, 5 layers of cations thick, at -3% biaxial strain, bare. What changes is the compound.", "A free film of polar orthorhombic (Pca2₁) HfO2 with (111) faces, 5 layers of cations thick, at -3% biaxial strain. What changes is what cancels the polarisation's bound charge."], "method": "Plane-wave PAW DFT in VASP 6.6.1, with static nuclei and a 600 eV cutoff, on a neutral periodic film of Hf20O40 with 14 Å of vacuum and a dipole correction. It was cut from the crystal's r²SCAN+rVV10 structure (indexed on a cell of 5.225, 5.015 and 5.038 Å at 90.0°, 90.0° and 90.0°), with a face of 6.895 × 7.025 Å at 60.8°. Energies are on a 1×2 k-mesh that is shifted off Γ. Levels are on a 2×2 one with Γ, which can miss a band's edge, and so are HSE06's energies, as differences from r²SCAN+rVV10's. One-shot HSE06 is HSE06's energy and levels on r²SCAN+rVV10's orbitals, without self-consistency. There is no vibrational energy, substrate or electrode. The learned potential PET-MAD, with an electrostatic term of ours, relaxed 504 arrangements of a face on 1 cut between the layers of cations, with the inside held, and then 26 whole films. It also relaxed 5 starts made from the forms that like films take at another thickness or strain, in a smaller cell or in a like compound. This film comes from such a start. With steps from PET-MAD, r²SCAN+rVV10 relaxed 5 structures, and this is the lowest. The others ended +0.00, +0.00, +0.01 and +0.01 eV from it. One that only DFT keeps may have little or no barrier against leaving its phase. No larger cell was searched, and no other phase unless this film or a like one fell into it. Every atom was free, with no symmetry. The other functionals' values are single points on that structure and on its crystal's. By our own marks, a film keeps its phase if at most a twentieth of its middle layers' bonds break, as few are new, and as vectors they lie within 0.35 Å of the crystal's on average. A bond that moves by over 1.2 Å counts as broken.", "known_errors": ["r²SCAN+rVV10's bare surface energies, as means over Wulff shapes, against 17 measured on oxides, nearly all by calorimetry on powders: 28% off on average (our mark is 25%), and 7 are too large in size; the changes between them are 79% off (mark 50%), and 37 of 49 go the right way. This missed our marks. The measurements disagree too: monoclinic ZrO2 has 3.45 J/m² by its heat of solution (Radha et al., 2009), and 1.93 by that of adsorbing water (Drazin and Castro, 2015).", "r²SCAN+rVV10's shifts of the outer atoms, against 18 from diffraction on TiO2, Al2O3, MgO and ZnO: 64% off on average (our mark is 40%), and 12 are too large in size; 16 of 18 have the right sign. This missed our marks.", "The crystals' ionisation energies in HSE06, one-shot or self-consistent, against 9 from photoemission on oxides and GaN: 7% off on average (our mark is 10%), and 3 are too large in size; the changes between them are 71% off (mark 50%), and 24 of 27 go the right way. This missed our marks.", "A search with twice the effort, from another seed, found a lower form, by over 0.02 J/m², in 0 of 40 bare films that keep their phase. The largest gain was 0.00 J/m², or 0% of their mean surface energy.", "The records give the forms so found, but a film with no such start may have missed as much.", "In PBEsol, Quantum ESPRESSO's energies for each area differ from VASP's by 1.1% on average, in 82 of our bare films.", "On average over the 348 of our bare HfO2 films that had both, one-shot HSE06 differs from self-consistent HSE06 by 0.3% in the energy for each area, +0.05 eV (+0.6%) in the ionisation energy and +0.13 eV (+2.5%) in the gap.", "Another code, our DFT code, with its own PAW files, puts the polar, antipolar and tetragonal crystals' r²SCAN+rVV10 energies over the monoclinic's within 2.1 meV per cation of VASP's, and within 3.5%."], "doubts": ["Some of these results are doubtful; see the notes after them."], "thickness_at_the_crystal's_density_nm": 1.51, "r²SCAN+rVV10_phase": "Of the 53 bonds that its middle has as cut, it has broken 0, and it has made 6 new. As vectors they lie 0.51 Å from the crystal's. The coordination there is 7.0. So it has left its phase, as it was cut. Of the compound's crystals that we calculated, each turned and strained to fit, the nearest to its middle is tetragonal (P4₂/nmc), with the atoms a root-mean-square 0.04 Å off, and the next is cubic P-43m (the rhombohedral R3m phase before any strain), at 0.14 Å.", "energies": {"about": "The film's energy over that of its crystal under the same strain, for the area of its two faces, so it's their mean.", "excess_energy_J_per_m2": {"r²SCAN+rVV10": 1.465, "r²SCAN": 1.206, "PBEsol": 1.129, "LDA": 1.406, "one-shot HSE06": 1.094, "spread_as_percent_of_the_main_value": 25}, "the_compound's_usual_phase": "monoclinic (P2₁/c)", "the_film's_energy_over_that_phase's_crystal_meV_per_cation": {"r²SCAN+rVV10": 518.5, "r²SCAN": 479.9, "PBEsol": 441.2, "LDA": 462.7, "one-shot HSE06": 452.5}, "its_own_crystal's_part_of_that_meV_per_cation": {"r²SCAN+rVV10": 132.2, "r²SCAN": 161.7, "PBEsol": 143.3, "LDA": 91.7, "one-shot HSE06": 164.1}}, "r²SCAN+rVV10_stress": {"about": "The film's stress beyond its crystal's, as the mean of its two faces. It's positive where a face would shrink, and x is along the cell's first axis.", "excess_stress_N_per_m": {"xx": 9.18, "yy": 14.13, "xy": 0.72}, "the_crystal's_own_GPa": {"xx": -13.88, "yy": -15.97, "xy": -1.22}}, "r²SCAN+rVV10_polarisation": {"the_crystal's_bound_charge_by_formal_charges": "1.02 e on each face of the cell (39 μC/cm²), positive on the bottom"}, "levels_eV": {"the_top's_vacuum_over_the_bottom's": {"r²SCAN+rVV10": 0.0, "r²SCAN": 0.0, "PBEsol": 0.0, "LDA": 0.0}, "about_the_edges": "Against the vacuum beside each face. The film's own edges are its last filled and first empty levels, wherever in the film they lie.", "the_film's_own_edges": {"r²SCAN+rVV10": {"top": {"ionisation_energy": 7.48, "electron_affinity": 2.64}, "bottom": {"ionisation_energy": 7.48, "electron_affinity": 2.64}, "gap": 4.85}, "one-shot HSE06": {"top": {"ionisation_energy": 8.23, "electron_affinity": 2.17}, "bottom": {"ionisation_energy": 8.23, "electron_affinity": 2.17}, "gap": 6.06}}}, "r²SCAN+rVV10_structure": {"about": "Coordinations are Hoppe's effective ones, with their weighted bond lengths. An anion's charge is Bader's, with its hydrogens'. A face's anions are those down to 1.2 Å under its outer layer of cations.", "space_group_within_0.05_A": "P2_1/m", "its_cut_leaves_two_like_faces": false, "the_crystal": {"coordination": 6.8, "bond_A": 2.107, "bader_charge_e": 2.65, "anions": ["4 O on 3 cations at 2.08 Å, -1.32 e", "4 O on 4 cations at 2.15 Å, -1.33 e"]}, "layers_of_cations_from_the_top": {"coordination": [6.6, 7.2, 7.0, 7.2, 6.6], "bond_A": [2.153, 2.144, 2.141, 2.144, 2.153], "bader_charge_e": [2.67, 2.68, 2.67, 2.68, 2.67]}, "spacings_between_them_A": [2.976, 3.042, 3.042, 2.976], "their_changes_from_the_crystal's_percent": [-1.2, 1.0, 1.0, -1.2], "each_face's_anions_and_any_foreign_ones_inside": {"top": ["4 O on 3 cations at 2.18 Å, -1.34 e", "4 O on 4 cations at 2.17 Å, -1.34 e"], "bottom": ["4 O on 3 cations at 2.18 Å, -1.34 e", "4 O on 4 cations at 2.17 Å, -1.34 e"]}, "cell_A": [[6.895, 0.0, 0.0], [3.432, 6.129, 0.0], [0.0, 0.0, 27.8]], "fractional_positions": {"O": "0.4510 0.0441 0.7484; 0.9515 0.0432 0.7482; 0.4322 0.5795 0.7440; 0.9336 0.5793 0.7440; 0.7845 0.3756 0.6927; 0.2856 0.3742 0.6920; 0.2655 0.9165 0.6851; 0.7636 0.9166 0.6851; 0.1206 0.7030 0.6410; 0.6215 0.7018 0.6407; 0.0949 0.2525 0.6339; 0.5970 0.2522 0.6338; 0.4516 0.0408 0.5866; 0.9528 0.0392 0.5858; 0.4258 0.5910 0.5772; 0.9277 0.5907 0.5772; 0.7863 0.3703 0.5325; 0.2874 0.3692 0.5324; 0.7574 0.9270 0.5232; 0.2594 0.9266 0.5230; 0.1166 0.7097 0.4771; 0.6178 0.7085 0.4765; 0.0880 0.2663 0.4676; 0.5895 0.2659 0.4675; 0.9494 0.0446 0.4228; 0.4483 0.0454 0.4228; 0.4226 0.5962 0.4139; 0.9242 0.5956 0.4136; 0.7791 0.3839 0.3663; 0.2802 0.3831 0.3659; 0.7541 0.9337 0.3591; 0.2550 0.9333 0.3590; 0.6116 0.7191 0.3149; 0.1106 0.7195 0.3148; 0.0899 0.2613 0.3077; 0.5912 0.2608 0.3075; 0.4424 0.0568 0.2560; 0.9432 0.0562 0.2559; 0.4242 0.5924 0.2517; 0.9245 0.5921 0.2516", "Hf": "0.1080 0.7297 0.7167; 0.6080 0.7294 0.7167; 0.6102 0.2232 0.7162; 0.1103 0.2235 0.7162; 0.2738 0.8962 0.6104; 0.7739 0.8964 0.6104; 0.2746 0.3958 0.6085; 0.7743 0.3962 0.6083; 0.9374 0.5682 0.5020; 0.4373 0.5684 0.5019; 0.9384 0.0674 0.4982; 0.4381 0.0680 0.4979; 0.6013 0.2399 0.3915; 0.1011 0.2400 0.3915; 0.6019 0.7393 0.3897; 0.1017 0.7399 0.3895; 0.2656 0.4121 0.2838; 0.7653 0.4129 0.2836; 0.7677 0.9064 0.2833; 0.2676 0.9063 0.2832"}}, "notes_on_the_results": {"doubts": ["This film has left the phase that it was cut from, so its values are those of the lowest form that was found, and its energy for each area isn't that phase's surface energy. "]}, "run_times": ["a crystal's r²SCAN+rVV10 relaxation in VASP, with steps from PET-MAD, 7 runs (12 atoms): 264 to 687 s each on 8 vCPUs (AMD EPYC).", "a search of the faces with the learned potential PET-MAD, 2 runs (60 atoms): 346 to 477 s each on 16 vCPUs (AMD EPYC, Intel Xeon).", "a film's r²SCAN+rVV10 relaxation in VASP, with steps from PET-MAD, 12 runs (60 atoms): 511 to 2,316 s each on 16 vCPUs (AMD EPYC, Intel Xeon).", "relaxations with the learned potential PET-MAD (60 atoms): 150 s on 8 vCPUs (AMD EPYC).", "a film's single points in VASP, in r²SCAN+rVV10, r²SCAN, PBEsol and the LDA, with Bader's charges by critic2 (60 atoms): 989 s on 16 vCPUs (AMD EPYC).", "a film's one-shot HSE06 single point in VASP, after one in r²SCAN+rVV10 (60 atoms): 1,127 s on 16 vCPUs (AMD EPYC).", "a crystal's single points in VASP, in r²SCAN+rVV10, r²SCAN, PBEsol and the LDA, with Bader's charges by critic2, 3 runs (12 atoms): 172 to 257 s each on 8 vCPUs (AMD EPYC).", "a crystal's one-shot HSE06 single point in VASP, after one in r²SCAN+rVV10, 4 runs (12 atoms): 124 to 282 s each on 8 vCPUs (AMD EPYC).", "a crystal's r²SCAN+rVV10 relaxation in VASP, with steps from PET-MAD, 3 runs (12 to 24 atoms): 415 to 482 s each on 16 vCPUs (AMD EPYC).", "a crystal's single points in VASP, in r²SCAN+rVV10, r²SCAN, PBEsol and the LDA, with Bader's charges by critic2 (12 atoms): 176 s on 16 vCPUs (AMD EPYC)."]}